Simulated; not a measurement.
{"formula": "Bi7Ta3O18", "space_group": "P1", "property": "surface energy and band edges", "of": {"face": "(1 0 0)", "terminations": ["Bi, with O at 0.11 Å and 2 O at 0.36 Å beneath it as cut", "2 O, with Bi at 0.19 Å and O at 0.35 Å beneath it as cut"]}, "method": {"name": "r²SCAN on a slab", "program": "dft"}, "notes": ["The slab's two sides differ, so its energy and stress are their means, and any pair of numbers is in the order of the terminations.", "The slab is bare and stoichiometric. A learned potential (PET-OMat) chose its cut.", "The values leave out spin–orbit coupling.", "The remaining notes are on the crystal's structure and ground state.", "With spin–orbit coupling a gap in r²SCAN is usually too narrow, so it needn't be nearer the real one than the gap without."], "caution": "Some of these results are doubtful; see the notes after them.", "values": {"mean_surface_energy_J_per_m2": null, "ionisation_energy_eV": null, "electron_affinity_eV": null}, "structure": {"cell": {"a": 6.655, "b": 7.613, "c": 16.687, "alpha": 103.15, "beta": 94.23, "gamma": 90.06}, "sites": [["Bi", "1a", 0, 0, 0], ["Bi", "1a", 0.0025, 0.4811, 0.9764], ["Bi", "1a", 0.132, 0.0336, 0.5845], ["Bi", "1a", 0.1297, 0.5413, 0.6197], ["Bi", "1a", 0.2998, 0.9045, 0.7992], ["Bi", "1a", 0.3573, 0.3889, 0.7959], ["Bi", "1a", 0.4681, 0.7556, 0.016], ["Bi", "1a", 0.4751, 0.2534, 0.0173], ["Bi", "1a", 0.6162, 0.8046, 0.616], ["Bi", "1a", 0.6292, 0.2927, 0.5884], ["Bi", "1a", 0.669, 0.0984, 0.2009], ["Bi", "1a", 0.7206, 0.5939, 0.1897], ["Bi", "1a", 0.9013, 0.7033, 0.4116], ["Bi", "1a", 0.9587, 0.2159, 0.4048], ["Ta", "1a", 0.1915, 0.8427, 0.188], ["Ta", "1a", 0.1952, 0.341, 0.1902], ["Ta", "1a", 0.418, 0.4611, 0.4167], ["Ta", "1a", 0.4237, 0.9566, 0.4119], ["Ta", "1a", 0.828, 0.6462, 0.7936], ["Ta", "1a", 0.8334, 0.1417, 0.7908], ["O", "1a", 0.1228, 0.579, 0.7598], ["O", "1a", 0.1276, 0.1781, 0.7781], ["O", "1a", 0.1179, 0.505, 0.434], ["O", "1a", 0.1239, 0.9272, 0.4443], ["O", "1a", 0.1348, 0.5978, 0.2007], ["O", "1a", 0.1625, 0.3143, 0.0606], ["O", "1a", 0.1655, 0.739, 0.0616], ["O", "1a", 0.2421, 0.0777, 0.1605], ["O", "1a", 0.2882, 0.8222, 0.6656], ["O", "1a", 0.303, 0.9275, 0.2993], ["O", "1a", 0.3086, 0.9812, 0.9652], ["O", "1a", 0.3179, 0.3677, 0.2978], ["O", "1a", 0.316, 0.4717, 0.9347], ["O", "1a", 0.333, 0.3243, 0.6473], ["O", "1a", 0.3575, 0.2192, 0.4375], ["O", "1a", 0.4568, 0.9779, 0.5372], ["O", "1a", 0.4601, 0.563, 0.5369], ["O", "1a", 0.4711, 0.6983, 0.3952], ["O", "1a", 0.4912, 0.3664, 0.156], ["O", "1a", 0.4913, 0.7872, 0.1577], ["O", "1a", 0.5472, 0.1005, 0.8026], ["O", "1a", 0.553, 0.7032, 0.8035], ["O", "1a", 0.6449, 0.0378, 0.0725], ["O", "1a", 0.6947, 0.0068, 0.4012], ["O", "1a", 0.6992, 0.4034, 0.4058], ["O", "1a", 0.7378, 0.5294, 0.0644], ["O", "1a", 0.7766, 0.5397, 0.6687], ["O", "1a", 0.7744, 0.1382, 0.6723], ["O", "1a", 0.798, 0.41, 0.8208], ["O", "1a", 0.8812, 0.7813, 0.5385], ["O", "1a", 0.8872, 0.8817, 0.764], ["O", "1a", 0.9038, 0.1604, 0.912], ["O", "1a", 0.9113, 0.8939, 0.197], ["O", "1a", 0.9153, 0.2987, 0.2016], ["O", "1a", 0.9311, 0.7474, 0.9066], ["O", "1a", 0.9693, 0.2572, 0.533]], "relaxed_in": "r²SCAN", "starting_structure": "a measured one from the Crystallography Open Database", "slab": {"atoms": 168, "thickness_A": 19.9, "surface_cell": {"a": 7.61, "b": 16.69, "gamma": 103.1}}}, "ground_state": {"method": "r²SCAN", "program": "dft", "energy_above_hull_meV_per_atom": 3, "magnetic_order": "none"}, "notes_on_the_results": {"notes": ["As cut, the slab has an electric field inside, from a polar cut or from charge that passes between its sides, and it wasn't relaxed. Another termination of this face needn't have one. Such a field tilts a slab's levels, and makes its energy depend on its thickness. So its figures are unreliable, and none is given as a value.", "The cut breaks 11.3 Bi–O (2.20 to 2.68 Å) and 1.6 Ta–O (1.89 to 1.96 Å) bonds per nm², besides 4.9 Bi–O (2.70 to 2.93 Å) contacts, for the two new faces together.", "The remaining notes are on the crystal's structure and ground state.", "The ground state's band edges weren't searched for again with spin–orbit coupling, so its gap with that may be too wide.", "Without spin–orbit coupling, a wide gap in r²SCAN of an oxide of Bi is typically within about 10% of the measured edge of absorption."], "on_the_method": {"known_error": "None applies, since it gives no value."}}, "run_times": {"this_property": ["The learned potential PET-OMat, first guess at the structure, which DFT may not use (56 atoms): 16 s on 4 vCPUs (Intel Xeon).", "The learned potential PET-OMat, screening and relaxations of candidate slabs, 6 runs: from 3.8 min (at most 128 atoms, 1 face) to 25 min (at most 128 atoms, 9 faces) on 16 vCPUs, summing to 53 min.", "r²SCAN single point, 32 runs: from 24 s (56 atoms, 32 k-points) to 23 min (168 atoms, 32 k-points, cell with vacuum) on 16 vCPUs, summing to 4.4 h.", "r²SCAN single point, 2 runs (56 atoms, 24 k-points): 2.2 to 3.5 min each on 4 vCPUs (Intel Xeon).", "r²SCAN relaxation in a fixed cell, 2 runs (3 k-points, cell with vacuum): 4.0 min (112 atoms, 10 steps) and 9.8 min (168 atoms, 20 steps) on 16 vCPUs (Intel Xeon).", "r²SCAN single point with band energies, 3 runs: from 19 s (56 atoms, 9 k-points, bands at 1 k-point) to 6.6 min (168 atoms, 8 k-points, bands at 17 k-points, cell with vacuum) on 16 vCPUs, summing to 7.4 min.", "HSE06 single point with band energies (56 atoms, 9 k-points, bands at 3 k-points): 2.2 min on 32 vCPUs (Intel Xeon).", "Together these used 92 vCPU-hours.", "These runs were for 11 cuts of its faces together."]}}